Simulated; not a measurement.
{"formula": "LaSc5In6", "space_group": "Immm", "property": "Bader charges", "method": {"name": "r²SCAN, with Bader's analysis of the density", "program": "our DFT code", "known_error": "In our tests on over 100 crystals, our DFT code's and VASP's mean charges of an element differed by 0.01 e in the median, and by about 0.3 e at most, in perchlorates, where our DFT code's match a calculation with all the electrons."}, "notes": ["Sites are numbered by element in the order of the structure's list, and are given only where an element's atoms differ by 0.05 e or more.", "A Bader charge is not an oxidation state: in a salt it's usually smaller, and in an alloy it also counts how the atoms share the space.", "Our own script averages the atoms' charges, and gives any maximum of the density on a bond between two like atoms of a non-metal or metalloid to those atoms.", "Electrons between the atoms, as in an electride, count as an atom's unless the density has a maximum there."], "structure": {"cell": {"a": 5.141, "b": 7.181, "c": 15.442}, "sites": [["La", "2a", 0, 0, 0], ["Sc", "2d", 0.5, 0, 0.5], ["Sc", "4i", 0, 0, 0.3315], ["Sc", "4j", 0.5, 0, 0.1589], ["In", "4h", 0, 0.2233, 0.5], ["In", "8l", 0, 0.2632, 0.1749]], "relaxed_in": "r²SCAN", "starting_structure": "a calculated one from the Alexandria database"}, "values": {"mean_charges_e": {"La": 1.01, "Sc": 1.34, "In": -1.28}, "charges_of_unlike_sites_e": {"In1": -1.36, "In2": -1.25}, "mean_basin_volumes_Å3": {"La": 24.4, "Sc": 13.9, "In": 31.9}}, "ground_state": {"method": "r²SCAN", "program": "our DFT code", "energy_above_hull_meV_per_atom": 75, "magnetic_order": "none"}, "run_times": {"this_property": ["Our DFT code, r²SCAN single point with Bader charges (12 atoms, 320 k-points): 16 s on 16 vCPUs (AMD EPYC)."]}}